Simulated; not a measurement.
{"formula": "In2Ga3As3S3", "space_group": "Pmm2", "property": "lattice thermal conductivity", "of": {"temperature_K": 300}, "method": {"name": "the phonons' Boltzmann equation with three-phonon, four-phonon and isotope scattering, and wave-like tunnelling between branches, on forces from r²SCAN+rVV10", "program": "The DFT code, phono3py 4.13 and FourPhonon 1.3, with our own scripts for the force constants", "known_error": "In our test of r²SCAN near 300 K on 44 crystals that are bonded in three dimensions, it lay typically 13% above single crystals' measured values and 50% above polycrystals', and one in ten was off by a factor of 2."}, "notes": ["In and Ga are ordered here on sites with like surroundings, over which a real sample may mix them at random. The conductivity is the ordered model's. Scattering by disorder is left out, so the disordered alloy's may be several times lower, above all where it mixes unlike masses.", "The conductivity is a mean over directions, for the perfect lattice as it is at 0 K, whether or not that survives to this temperature.", "The force constants were fitted to the forces in 128 randomly displaced supercells, with Born charges found by perturbation theory with r²SCAN.", "The strongest bonds set the cubic forces' share, which says little of a loosely held atom.", "The carriers' medians are weighted by the heat that each mode carries, and that of the free path needn't be the product of the other two. These medians follow whichever modes still carry the heat, so more scattering can raise them.", "Branches are counted from the lowest at each wavevector.", "The phonons' mesh has 825 wavevectors, and a listed mode's share of the heat is that of all its equivalent wavevectors together. The modes nearest Γ also stand for the longer waves that the mesh misses, so their shares, and those of the lowest frequencies, depend on the mesh. The four-phonon rates are sampled at random, so the lifetime and share of a mode that is scattered mostly that way can be far off.", "Tunnelling between branches is in the conductivity, and is left out of the shares of the heat and of the medians.", "An element's sites are numbered in the order in which the structure lists them.", "Wavevectors q are in the reciprocal axes of the conventional cell.", "The remaining notes are on the crystal's structure and ground state.", "The gap in r²SCAN+rVV10 is typically 20 to 30% too narrow, by our tests."], "caution": "Some of these results are doubtful; see the notes after them.", "values": {"conductivity_W_per_m_K": 4.9, "conductivity_by_axis_W_per_m_K": null, "isotopically_pure_conductivity_W_per_m_K": 4.9, "conductivity_in_100_nm_grains_W_per_m_K": 3.1, "frequency_below_which_heat_is_carried_in_100_nm_grains_cm-1": {"50%": 60, "90%": 141}, "percent_of_heat_by_the_lowest_three_branches_in_100_nm_grains": 44, "lattice_thermal_diffusivity_mm2_per_s": 3.1, "isochoric_heat_capacity_MJ_per_m3_K": 1.56, "heat_carriers": {"median_free_path_nm": 45, "median_speed_km_per_s": 1.9, "median_lifetime_ps": 24, "percent_of_heat_capacity_that_carries_half_the_heat": 1.7}, "frequency_below_which_heat_is_carried_cm-1": {"50%": 47, "90%": 106}, "percent_of_heat_by_frequency_cm-1": {"0 to 20": 15, "20 to 40": 27, "40 to 60": 23, "60 to 80": 13, "80 to 100": 10, "100 to 120": 5, "120 to 140": 1, "140 to 160": 2, "over 160": 5}, "percent_of_heat_by_branch": {"1": 26, "2": 21, "3": 12, "4": 4, "5": 5, "6": 3, "7 to 33": 29}, "modes_that_carry_the_most_heat": [{"branch": 3, "at": "q = (0, 1/5, 0)", "equivalent_wavevectors": 2, "frequency_cm-1": 23, "speed_km_per_s": 3.9, "lifetime_ps": 110, "percent_of_heat": 2.4}, {"branch": 2, "at": "q = (1/15, 0, 0)", "equivalent_wavevectors": 2, "frequency_cm-1": 16, "speed_km_per_s": 2.8, "lifetime_ps": 160, "percent_of_heat": 1.9}, {"branch": 1, "at": "q = (1/15, 1/5, 0)", "equivalent_wavevectors": 4, "frequency_cm-1": 17, "speed_km_per_s": 2.3, "lifetime_ps": 130, "percent_of_heat": 1.9}, {"branch": 1, "at": "q = (1/15, 1/5, 1/11)", "equivalent_wavevectors": 8, "frequency_cm-1": 17, "speed_km_per_s": 2.0, "lifetime_ps": 99, "percent_of_heat": 1.7}, {"branch": 3, "at": "q = (1/15, 1/5, 1/11)", "equivalent_wavevectors": 8, "frequency_cm-1": 36, "speed_km_per_s": 3.8, "lifetime_ps": 26, "percent_of_heat": 1.7}, {"branch": 2, "at": "q = (1/15, 0, 1/11)", "equivalent_wavevectors": 4, "frequency_cm-1": 17, "speed_km_per_s": 2.2, "lifetime_ps": 130, "percent_of_heat": 1.6}, {"branch": 2, "at": "q = (1/15, 1/5, 0)", "equivalent_wavevectors": 4, "frequency_cm-1": 23, "speed_km_per_s": 2.9, "lifetime_ps": 66, "percent_of_heat": 1.4}, {"branch": 3, "at": "q = (0, 0, 1/11)", "equivalent_wavevectors": 2, "frequency_cm-1": 21, "speed_km_per_s": 3.8, "lifetime_ps": 65, "percent_of_heat": 1.3}], "heat_capacity_weighted_anharmonic_linewidth_percent_of_frequency": 1.9, "cubic_forces_at_classical_thermal_displacements_percent_of_harmonic": 18, "four_phonon_percent_of_heat_carrying_phonons_scattering": 28, "tunnelling_percent_of_conductivity": 2}, "structure": {"cell": {"a": 3.981, "b": 12.082, "c": 5.595}, "sites": [["In", "2g", 0, 0.3412, 0], ["Ga", "1a", 0, 0, 0.0314], ["Ga", "2h", 0.5, 0.1656, 0.5267], ["As", "1c", 0.5, 0, 0.7796], ["As", "2g", 0, 0.1656, 0.2763], ["S", "1b", 0, 0.5, 0.2558], ["S", "2h", 0.5, 0.3339, 0.7208]], "relaxed_in": "r²SCAN+rVV10", "starting_structure": "a calculated one, made by putting other elements into a structure from the Materials Project or the Crystallography Open Database and relaxing it with the learned potential PET-OMat"}, "ground_state": {"method": "r²SCAN+rVV10", "program": "dft", "energy_above_hull_meV_per_atom": 35, "magnetic_order": "none"}, "notes_on_the_results": {"notes": ["The values by direction aren't settled, since the mesh of phonons is too coarse for them.", "The conductivity would be 84% higher without four-phonon scattering, and 3% lower in the relaxation-time approximation. The rise without four-phonon scattering is more than those collisions' share suggests, partly since it rests on modes with little other scattering, which are sampled coarsely.", "Our own correction for the longest sound waves, which phono3py's mesh samples poorly, gives 9% of the conductivity.", "The grains' walls are taken to scatter every phonon. The conductivity in grains includes 0.11 W/(m K) of tunnelling, which was calculated again with the walls' scattering added to the modes' widths.", "By the fitted force constants, the lowest optical mode at Γ is 33 cm⁻¹, moving the atoms mostly along a, with 94% of its kinetic energy on S (94% on S1); and the lowest mode of the waves that double the cell, at q = (0, 1/2, 0), is 12 cm⁻¹, moving the atoms mostly along a, with 33% of its kinetic energy on As (22% on As2 and 11% on As1), 30% on Ga (20% on Ga2 and 10% on Ga1) and 29% on In. Under 40 cm⁻¹ the fit can be off by tens of cm⁻¹, and can hide a weak instability. A mode can be low because its atoms are heavy, so these shares needn't show which atom is held most loosely.", "In its harmonic spectrum, by frozen waves, a mode at Γ or on the zone's boundary is too soft, beside the calculation's noise, to be sure of its frequency or that it's real."]}, "run_times": {"this_property": ["Drawing of randomly displaced supercells: 1 s on 4 vCPUs (AMD EPYC).", "r²SCAN+rVV10 single point, 132 runs: from 7 s (33 atoms, 12 k-points) to 34 s (55 atoms, 12 k-points) on 16 vCPUs, summing to 33 min.", "r²SCAN DFPT permittivity and Born charges with their ground state (11 atoms, 100 k-points, 352-point k-mesh for the density and further k-points of its own for the field's response): 4.5 min on 4 vCPUs (AMD EPYC 9R45).", "phono3py and FourPhonon, phonon Boltzmann transport with three-phonon scattering and randomly sampled four-phonon processes, after a fit of force constants to given forces (11 atoms, 825 three-phonon q-points): 3.3 min on 16 vCPUs (AMD EPYC).", "Together these used 9.9 vCPU-hours."]}}